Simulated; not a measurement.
{"material": "amorphous SiO₂/largely crystalline HfO₂ with an oxide layer of 75% Ge and 25% Y", "family": "dipole layers between amorphous silica and largely crystalline hafnia", "design": {"dopant": "Ge", "codopant": "Y", "share": 25}, "added_cations_1e14_per_cm2": {"Ge": 5.44, "Y": 1.81}, "method": "Learned potentials made this structure. NEP89 quenched the two films, and PET-MAD relaxed them, and then, with every mass set to 25 u, melted the middle of the stack at 5000 K, held it at 3200 K for 4.5 ps, cooled it to 1400 K in 9 ps and then to 100 K, and relaxed it. r²SCAN at 500 eV (PAW, Γ point, dipole correction) then relaxed it for up to 12 steps, towards 0.12 eV/Å. Atoms tagged 0 stayed where the potentials put them, and those tagged 2 moved as one body. The undoped stacks' and crystalline oxides' values were calculated beforehand in the DFT code, with the same PAW files. A threshold shift is the vacuum step of a blank, which is the same stack with a layer of HfO₂, less this stack's.", "check_against_measurements": "This method missed its check: for six elements, differences between mean shifts were 0.32 V off, where 0.25 was allowed and predicting no change gives 0.44. That supports a large change's direction, and not its size. The other quantities are unchecked. No measured shift was compared for Ge. Measured with Y alone, in other stacks: −0.14 V for 0.1 nm of its oxide, and −0.22 V for 0.7 nm (Zheng et al., IEEE Transactions on Electron Devices, 2022).", "limits": "There is no silicon channel, gate metal or fixed charge, and the layer was put at the interface by hand. The potentials have no explicit long-range electrostatics. PET-MAD's energies favour large dipoles more than r²SCAN's do, so it probably exaggerates differences between layers. The slab's free faces can set its gap. The melt's height is fixed by an assumed volume for each oxide, which the added thickness mostly repeats.", "note": "This is one small glass. Its step scatters from glass to glass by 0.6 to 1.2 V, depending on the layer, so only the mean of many is a prediction. A state's shares are as the DFT code divides it among the atoms, and another division would give other shares.", "zero_of_the_shifts": "The blank only adds HfO₂ to HfO₂, which should shift nothing, yet its vacuum step lies 0.26 ± 0.05 V from that of the stack with no layer, for an unknown cause. So the zero of these shifts is unsure by about that much, and those from the blank were mostly more negative than the measured ones. This layer's mean shift is negative from the blank and positive from the stack with no layer, so the calculation doesn't show which way it moves a threshold.", "threshold_shift_of_all_cells_V": {"mean": -0.084, "standard_error": 0.071, "cells": 126, "mean_from_the_stack_with_no_layer": 0.177}, "r2SCAN": {"vacuum_step_hafnia_less_silica_eV": -2.317, "slab_gap_eV": 3.226, "highest_filled_state_shares": {"Si": 0.02, "O": 0.95, "Hf": 0.01, "Ge": 0.02, "Y": 0.01}, "lowest_empty_state_shares": {"Si": 0.0, "O": 0.39, "Hf": 0.6, "Ge": 0.0, "Y": 0.0}, "threshold_shift_V": 0.385, "largest_force_left_eV_per_angstrom": 0.513, "dopants": {"Ge": {"effective_coordination_number": 4.16, "oxygen_bond_angstrom": 1.777, "share_of_its_oxygens_on_Si": 0.46, "share_of_its_oxygens_on_Hf": 0.38}, "Y": {"effective_coordination_number": 4.49, "oxygen_bond_angstrom": 2.202, "share_of_its_oxygens_on_Si": 0.5, "share_of_its_oxygens_on_Hf": 0.2}}, "Si_O_Si_bridges": 39, "oxygens_on_one_Si": 18, "O_O_bonds": 0}, "structure_from_the_learned_potentials": {"cell_angstrom": [10.5, 10.5, 29.0], "elements": "Si O O O O Si Si O O O Si O Si O O Si Si O Si Si O O O O O O O Si O O Si O O O O O O O Si O Si Si O O Si O Si O O O O Si O O O O Si O O O Si O O Si O O Si O O Si Si Si O Hf Hf O O O O O O O O Hf O Hf O O O O O Hf O Hf O Hf O O O O O Hf Hf O O Hf Hf O O O O O Hf Hf O O O O Hf Hf O O O O Hf Hf O O O O Hf Hf O O Hf Hf O Hf Hf O O O Hf O O O O Ge Ge O O Y O O O O Ge Y O O O O O O Ge Ge Ge", "tags": "00000101101101110010101010110010110000110110010101101101111000011010010022122212111111222121212112212111221211122211112212211211122222211221221111111111111111111111111", "positions_angstrom": [[2.89, 8.423, 5.701], [7.888, 6.806, 6.049], [8.286, 2.009, 7.028], [9.665, 8.575, 5.553], [4.387, 8.602, 5.126], [8.641, 0.209, 13.308], [6.776, 9.222, 8.583], [4.232, 3.363, 9.728], [3.589, 0.292, 14.295], [8.072, 8.752, 7.719], [0.894, 10.432, 12.408], [8.994, 6.47, 16.137], [1.938, 3.24, 6.768], [7.053, 10.356, 9.654], [4.394, 8.12, 14.519], [9.206, 5.957, 9.772], [1.843, 8.073, 8.242], [3.144, 2.26, 6.289], [3.862, 6.966, 15.544], [1.388, 6.0, 6.243], [8.064, 0.654, 11.881], [4.971, 0.527, 5.536], [8.734, 6.738, 13.149], [1.742, 9.541, 5.344], [8.424, 4.919, 10.774], [8.966, 5.626, 8.238], [6.759, 5.396, 15.007], [7.865, 5.254, 16.112], [0.643, 9.047, 7.701], [0.4, 2.81, 6.464], [0.299, 1.536, 10.076], [2.182, 4.626, 6.005], [4.041, 7.87, 11.354], [5.859, 10.435, 15.643], [7.006, 9.18, 5.291], [5.868, 2.868, 5.98], [1.496, 6.551, 7.774], [10.315, 5.756, 5.945], [2.447, 8.05, 11.365], [5.98, 8.016, 9.441], [8.16, 8.385, 6.124], [6.659, 0.61, 11.062], [6.081, 6.096, 11.411], [10.125, 0.452, 6.073], [8.85, 5.644, 6.614], [1.854, 2.009, 10.282], [0.329, 9.528, 6.163], [2.015, 8.231, 9.816], [4.987, 1.571, 8.04], [9.767, 2.59, 10.735], [1.726, 6.781, 12.056], [9.874, 1.693, 7.045], [0.276, 0.163, 10.924], [8.434, 1.146, 16.678], [2.157, 7.042, 5.266], [6.615, 8.36, 11.991], [5.562, 7.627, 10.95], [2.371, 4.565, 10.828], [1.331, 1.271, 13.16], [5.635, 9.435, 7.456], [4.702, 1.822, 6.447], [6.578, 3.609, 8.342], [3.113, 8.473, 7.318], [1.146, 5.423, 11.408], [2.042, 9.309, 12.277], [1.97, 3.516, 8.353], [2.633, 3.35, 9.812], [10.328, 1.296, 8.53], [8.047, 4.34, 6.15], [5.551, 2.64, 9.161], [7.188, 3.207, 6.872], [5.518, 9.542, 5.842], [3.521, 2.093, 22.047], [0.02, 0.622, 23.44], [1.697, 7.507, 18.154], [7.016, 2.092, 22.051], [5.265, 4.58, 23.816], [5.271, 7.021, 23.867], [2.182, 6.045, 19.488], [5.272, 9.829, 23.813], [0.139, 3.466, 18.081], [6.82, 8.025, 18.558], [3.306, 0.86, 18.486], [3.663, 9.862, 19.793], [5.28, 3.43, 20.214], [0.052, 4.788, 19.652], [0.017, 4.62, 21.859], [0.015, 7.344, 22.054], [0.025, 9.871, 21.855], [8.759, 8.667, 20.14], [1.773, 9.826, 23.81], [8.79, 7.249, 18.13], [3.518, 4.621, 21.861], [3.513, 4.614, 19.767], [0.018, 2.095, 22.053], [7.119, 4.64, 19.594], [1.747, 9.023, 20.071], [3.518, 7.341, 22.057], [8.766, 4.58, 23.815], [8.707, 5.943, 19.821], [7.022, 7.34, 22.048], [1.881, 2.258, 17.796], [5.196, 9.809, 13.907], [0.096, 6.198, 18.209], [1.772, 1.768, 23.863], [3.521, 0.622, 23.438], [5.214, 1.96, 18.692], [8.764, 7.024, 23.874], [5.286, 0.7, 20.203], [7.697, 9.647, 14.065], [8.882, 3.444, 20.094], [3.524, 9.866, 21.856], [7.019, 5.874, 23.444], [8.767, 3.21, 22.342], [8.606, 0.635, 19.577], [9.021, 1.517, 14.166], [3.645, 3.367, 18.168], [8.269, 8.882, 16.646], [7.017, 0.624, 23.442], [8.768, 8.46, 22.339], [5.262, 8.664, 20.306], [1.766, 4.576, 23.815], [8.772, 9.833, 23.807], [7.462, 5.485, 17.713], [9.005, 2.161, 18.273], [1.768, 8.457, 22.339], [5.228, 5.858, 19.396], [3.516, 3.065, 13.563], [6.342, 0.219, 18.074], [5.266, 1.773, 23.869], [5.267, 3.212, 22.342], [5.271, 8.458, 22.34], [1.762, 7.018, 23.869], [7.019, 9.87, 21.858], [0.014, 5.872, 23.445], [6.967, 9.784, 19.775], [1.774, 3.502, 20.185], [1.769, 3.21, 22.339], [3.515, 5.872, 23.446], [10.488, 8.663, 18.118], [8.766, 1.773, 23.869], [7.019, 4.618, 21.86], [10.349, 9.942, 19.673], [7.014, 2.931, 18.402], [0.23, 4.586, 12.448], [0.426, 0.996, 18.533], [5.48, 0.131, 12.023], [2.679, 1.762, 14.24], [7.7, 6.89, 11.824], [2.011, 2.029, 15.898], [3.789, 5.589, 14.766], [5.202, 4.37, 13.795], [8.026, 3.691, 13.055], [5.0, 6.815, 16.747], [6.314, 2.087, 10.461], [10.076, 9.817, 13.247], [7.285, 10.333, 16.559], [9.148, 8.092, 14.691], [0.268, 5.837, 10.109], [8.6, 3.768, 15.975], [3.689, 8.296, 18.477], [6.224, 2.595, 14.707], [2.414, 7.3, 16.335], [8.572, 7.344, 10.322], [7.912, 2.807, 14.634], [5.21, 7.323, 18.38], [9.261, 3.811, 11.866]]}, "structure_after_r2SCAN": {"cell_angstrom": [10.5, 10.5, 29.0], "elements": "Si O O O O Si Si O O O Si O Si O O Si Si O Si Si O O O O O O O Si O O Si O O O O O O O Si O Si Si O O Si O Si O O O O Si O O O O Si O O O Si O O Si O O Si O O Si Si Si O Hf Hf O O O O O O O O Hf O Hf O O O O O Hf O Hf O Hf O O O O O Hf Hf O O Hf Hf O O O O O Hf Hf O O O O Hf Hf O O O O Hf Hf O O O O Hf Hf O O Hf Hf O Hf Hf O O O Hf O O O O Ge Ge O O Y O O O O Ge Y O O O O O O Ge Ge Ge", "tags": "00000101101101110010101010110010110000110110010101101101111000011010010022122212111111222121212112212111221211122211112212211211122222211221221111111111111111111111111", "positions_angstrom": [[2.89, 8.423, 5.701], [7.888, 6.806, 6.049], [8.286, 2.009, 7.028], [9.665, 8.575, 5.553], [4.387, 8.602, 5.126], [8.963, 0.305, 13.133], [6.776, 9.222, 8.583], [4.269, 3.41, 9.694], [3.766, 0.056, 14.322], [8.072, 8.752, 7.719], [1.145, 10.393, 12.24], [9.381, 6.49, 15.868], [1.938, 3.24, 6.768], [7.057, 10.388, 9.61], [4.483, 7.814, 14.103], [9.25, 5.904, 9.777], [1.843, 8.073, 8.242], [3.144, 2.26, 6.289], [4.157, 6.699, 15.239], [1.388, 6.0, 6.243], [8.186, 0.591, 11.77], [4.971, 0.527, 5.536], [8.858, 6.87, 13.154], [1.742, 9.541, 5.344], [8.497, 4.871, 10.813], [8.966, 5.626, 8.238], [7.101, 5.324, 14.836], [8.267, 5.269, 15.867], [0.643, 9.047, 7.701], [0.4, 2.81, 6.464], [0.397, 1.518, 10.026], [2.182, 4.626, 6.005], [4.093, 7.652, 11.213], [6.078, 9.687, 15.58], [7.006, 9.18, 5.291], [5.868, 2.868, 5.98], [1.496, 6.551, 7.774], [10.315, 5.756, 5.945], [2.524, 7.924, 11.315], [6.074, 8.0, 9.466], [8.16, 8.385, 6.124], [6.73, 0.623, 11.029], [6.24, 6.041, 11.386], [10.125, 0.452, 6.073], [8.85, 5.644, 6.614], [1.972, 1.929, 10.193], [0.329, 9.528, 6.163], [2.006, 8.188, 9.814], [4.987, 1.571, 8.04], [9.918, 2.571, 10.755], [1.741, 6.72, 12.054], [9.874, 1.693, 7.045], [0.432, 0.106, 10.806], [8.688, 1.264, 16.149], [2.157, 7.042, 5.266], [6.628, 8.3, 12.062], [5.646, 7.535, 10.942], [2.372, 4.465, 10.879], [1.644, 1.207, 12.979], [5.635, 9.435, 7.456], [4.702, 1.822, 6.447], [6.578, 3.609, 8.342], [3.113, 8.473, 7.318], [1.157, 5.347, 11.424], [2.25, 9.236, 12.2], [1.97, 3.516, 8.353], [2.674, 3.327, 9.791], [10.328, 1.296, 8.53], [8.047, 4.34, 6.15], [5.566, 2.639, 9.155], [7.188, 3.207, 6.872], [5.518, 9.542, 5.842], [3.984, 2.083, 21.658], [0.483, 0.613, 23.052], [2.128, 7.479, 17.846], [7.479, 2.083, 21.663], [5.728, 4.57, 23.428], [5.734, 7.011, 23.479], [2.58, 5.997, 19.17], [5.735, 9.82, 23.424], [0.567, 3.495, 17.734], [7.207, 8.054, 18.151], [3.737, 0.897, 18.162], [4.112, 9.866, 19.409], [5.721, 3.423, 19.844], [0.509, 4.792, 19.303], [0.48, 4.611, 21.471], [0.478, 7.334, 21.666], [0.489, 9.862, 21.467], [9.205, 8.672, 19.726], [2.236, 9.817, 23.422], [9.216, 7.287, 17.88], [3.981, 4.611, 21.473], [3.987, 4.613, 19.385], [0.481, 2.085, 21.665], [7.55, 4.653, 19.267], [2.202, 9.022, 19.715], [3.982, 7.332, 21.669], [9.229, 4.57, 23.427], [9.146, 5.94, 19.548], [7.486, 7.33, 21.66], [2.319, 2.307, 17.51], [5.321, 9.553, 13.773], [0.495, 6.221, 17.909], [2.236, 1.759, 23.475], [3.984, 0.613, 23.05], [5.667, 1.973, 18.274], [9.228, 7.015, 23.486], [5.76, 0.704, 19.795], [8.081, 9.905, 14.163], [9.341, 3.426, 19.716], [3.988, 9.857, 21.468], [7.482, 5.864, 23.055], [9.23, 3.2, 21.954], [9.051, 0.639, 19.141], [9.503, 1.673, 13.778], [4.114, 3.405, 17.774], [8.817, 9.012, 16.485], [7.481, 0.615, 23.054], [9.231, 8.45, 21.951], [5.709, 8.679, 19.927], [2.229, 4.567, 23.427], [9.236, 9.823, 23.419], [7.869, 5.548, 17.456], [9.424, 2.209, 17.883], [2.231, 8.448, 21.951], [5.649, 5.884, 19.058], [4.028, 2.742, 13.266], [6.817, 0.311, 17.645], [5.729, 1.763, 23.481], [5.731, 3.202, 21.953], [5.735, 8.448, 21.952], [2.225, 7.009, 23.481], [7.482, 9.86, 21.47], [0.477, 5.863, 23.057], [7.394, 9.828, 19.336], [2.25, 3.445, 19.789], [2.232, 3.201, 21.951], [3.979, 5.862, 23.058], [10.989, 8.68, 17.746], [9.23, 1.763, 23.48], [7.483, 4.608, 21.472], [10.806, 9.958, 19.272], [7.465, 2.971, 18.068], [0.231, 4.564, 12.498], [0.848, 1.023, 18.161], [5.599, 0.109, 12.019], [3.029, 1.61, 14.02], [7.801, 6.874, 11.847], [2.366, 2.054, 15.625], [4.117, 5.251, 14.604], [5.64, 4.077, 13.694], [8.043, 3.535, 13.07], [5.344, 6.711, 16.397], [6.336, 2.101, 10.468], [10.314, 9.814, 13.067], [7.632, 10.265, 16.06], [9.63, 8.176, 14.569], [0.314, 5.74, 10.096], [9.027, 3.781, 15.846], [4.116, 8.291, 18.105], [6.563, 2.345, 14.895], [2.746, 7.083, 16.053], [8.668, 7.311, 10.354], [8.274, 2.571, 14.747], [5.626, 7.312, 17.972], [9.299, 3.721, 11.905]]}, "run_times": ["melt and quench of 2 cells with the learned potential PET-MAD, 64 runs (167 atoms): 2,322 to 6,673 s each on 4 vCPUs (AMD EPYC, Intel Xeon).", "r²SCAN relaxation, 127 runs (167 atoms): 107 to 737 s each on 16 vCPUs (AMD EPYC, Intel Xeon).", "HSE06 single point, 4 runs (167 atoms): 471 to 529 s each on 16 vCPUs (AMD EPYC)."]}